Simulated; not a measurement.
{"formula": "Y4Si2C", "space_group": "C2/m", "property": "orbital make-up of the electronic states", "method": {"name": "r²SCAN, with Löwdin's projections of the states", "program": "our DFT code", "known_error": "In our tests on 61 crystals, our DFT code and VASP agreed within 0.05 eV on a centre and 1 point on a share nine times in ten, but another choice of orbitals often changes a share by 10 to 60% of itself, and typically moves a centre by 0.1 eV, or by 0.3 for an early metal's d and 0.7 for a metal's p."}, "notes": ["Our DFT code projects the states on free atoms' orbitals, made orthogonal by Löwdin's method, and our own script averages over energy, so counts and shares are approximate.", "A shell's centre is the mean energy of the middle 80% of its filled states, over all its element's atoms, and its marks are the means around their 10% and 90% points. Its count includes its share of the bonds, so a formally empty shell has one too.", "Energies are from the Fermi level, and states are counted down to −17 eV. A shell may have gaps between its marks, so its centre is a mean and needn't be a level. Weight in a distant band can pull a mark far out, and the centre too.", "Densities of states are of both spins, and are converged to about 5%, except beside narrow peaks and in dips. Those at the Fermi level are averaged over about 0.1 eV, so beside a steep edge they take in its tail.", "The rest of the states lies in shells that aren't named, such as most elements' outer s, or in no orbital, as between the atoms. Most metals' empty p shells aren't projected on, so their neighbours' counts and shares take in part of that weight.", "The d shell of Y is wide enough to take in part of the neighbours' states, so its weight in the filled states and at the Fermi level can be too high.", "The remaining notes are on the crystal's structure and ground state.", "r²SCAN can give a metal moments that are too large, or that the real one lacks, and can choose the wrong order."], "values": {"filled_shells": {"Y 4d": {"electrons_per_atom": 2.0, "centre_eV": null, "lower_mark_eV": null, "upper_mark_eV": -0.4}, "Si 3p": {"electrons_per_atom": 3.1, "centre_eV": -2.5, "lower_mark_eV": null, "upper_mark_eV": -1.1}, "C 2p": {"electrons_per_atom": 3.3, "centre_eV": -1.96, "lower_mark_eV": -3.1, "upper_mark_eV": -1.2}}, "states_at_the_fermi_level_per_eV_per_atom": 0.35, "mean_states_per_eV_per_atom_in_ranges_from_the_fermi_level": {"−1.5 to 0 eV": 0.53, "−0.3 to 0 eV": 0.41, "0 to 0.3 eV": 0.52, "0 to 1.5 eV": 0.55}, "shares_at_the_fermi_level_percent": {"Y 4d": 74, "Si 3p": 12, "C 2p": 4, "the rest": 9}, "states_at_the_fermi_level_per_eV_per_atom_of_its_element": {"Y 4d": 0.45, "Si 3p": 0.15, "C 2p": 0.093}}, "structure": {"cell": {"a": 11.693, "b": 3.914, "c": 8.228, "beta": 125.36}, "sites": [["Y", "4i", 0.0835, 0, 0.3513], ["Y", "4i", 0.3385, 0, 0.9234], ["Si", "4i", 0.3849, 0, 0.3463], ["C", "2a", 0, 0, 0]], "relaxed_in": "r²SCAN", "starting_structure": "a calculated one from the Alexandria database"}, "ground_state": {"method": "r²SCAN", "program": "our DFT code", "energy_above_hull_meV_per_atom": 71, "magnetic_order": "ferromagnetic", "kind_of_order_is_decided_in_this_method": false}, "notes_on_the_results": {"notes": ["Part of Y 4d lies far down, among the s bands, which pull its lower mark down to −6.9 eV, and can pull its centre too, which comes out at −2.10 eV, so neither is given as a value.", "Part of Si 3p lies far down, among the s bands, which pull its lower mark down to −5.0 eV, so that isn't given as a value.", "Within 1.5 eV of the Fermi level the density of states, per eV and atom and averaged over about 0.1 eV, is highest (1.18) at the lower end of that range. Within 1.5 eV of the Fermi level it is lowest (0.33) at −0.55 eV."]}, "run_times": {"this_property": ["Our DFT code, r²SCAN single point with density of states (7 atoms, 10×10×10 k-mesh, 19×19×19 k-mesh for the density of states, spin-polarised): 3.4 min on 16 vCPUs (Intel Xeon)."]}}